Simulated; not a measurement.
{"property": "adsorption energy", "adsorbate": "EtOH", "adsorbate_name": "ethanol", "adsorbate_formula": "C2H6O", "surface": "Ru(0001), with a full layer of H in fcc hollows", "series": ["Adsorption of water and the alcohols, ROH, on Ru(0001), with a full layer of H in fcc hollows, changing the group R", "Adsorption of ethyl compounds, EtX, on Ru(0001), with a full layer of H in fcc hollows, changing the head group X", "Adsorption of EtOH on Ru(0001), changing how the surface is ended"], "definition": "The energy of the slab with one adsorbate, less those of the relaxed clean slab and the free adsorbate, so that a negative one means binding. It has no zero-point, thermal or spin–orbit term.", "method": "Plane-wave PAW DFT, with a dipole correction and Gaussian smearing of 0.2 eV, extrapolated to none. r²SCAN+rVV10 relaxed the slabs at a cutoff of 570 eV with a shifted 2×2 mesh, and their energies are single points with a shifted 3×3 mesh. rev-vdW-DF2 and vdW-DF2 each relaxed the lowest structure and its references again, with no search of its own (so a looser form may be lower in it) and with the slab scaled to its own lattice, at 510 eV (570 for vdW-DF2). The free adsorbate is in a box, at Γ with 0.01 eV of smearing, relaxed from a conformer that the learned potential OrbMol chose. The DFT code's cutoffs are the middle of a smooth edge, and its single points have its search for lower electronic states. The slab's runs have no spin.", "slab": "The slab was cut from the bulk crystal, with 4 atomic layers. The lowest 2 are held at the bulk's places. Its cell has 64 Ru and 16 H, and one adsorbate on one side, which is 0.99 per nm².", "search": "The learned potential PET-MAD with D3 and another learned potential proposed poses from 240 starts and 48 further moves. DFT took a few steps in 10 trials, and went on to relax 4. The search was for the whole molecule, and didn't look for its reactions, whose products may lie much lower. Starts were put in contact, so a barrier may lie between the gas and a structure here.", "known_errors": "This sort of face wasn't checked against measurements. On others r²SCAN+rVV10 mostly bound small adsorbates too strongly, with mean errors of 23% for atoms, radicals and CO on bare metals, 31% for other molecules there and 41% on bare conducting compounds. Against the RPA on its own structures, on Cu, Ru, Mo and TiN, r²SCAN+rVV10 bound molecules more strongly by 0.42 eV on average (44%, in 38 cases), and atoms and radicals by 0.45 eV (12%, in 17). rev-vdW-DF2 did so by 21% and 13%. In 70 random cases, two searches that were at least as thorough as this one differed by over 0.05 eV in five (by up to 1.2 eV, or about 50%), and in a sixth only one of them found a minimum with the molecule whole. So a lower structure is missed in a few per cent or more. In 25 cases, 1.3 to 2 times the area moved the energy by 0.02 eV on average (1%), and 0.19 at most. On ten metallic faces two more held layers moved CO's and O's energies by 0.06 eV on average (2%), and by 0.13 at most.", "adsorption_energy_eV": {"r²SCAN+rVV10": -0.39, "rev-vdW-DF2": -0.32, "vdW-DF2": -0.3}, "agreement": "The 3 functionals agree on the sign. They span 0.09 eV, or 23% of r²SCAN+rVV10's value.", "in_r²SCAN+rVV10": {"geometry": {"about": "A bond here is a distance within 0.4 Å of the sum of two covalent radii, or 0.3 Å with H.", "binding": "No atom of it is within bonding distance of the surface, and it has no ordinary hydrogen bond.", "pair_that_comes_nearest_to_a_bond_ang": {"adsorbate O to surface Ru": 3.16}, "height_of_its_lowest_O_over_the_outermost_Ru_ang": 3.16, "largest_move_in_the_slab_but_for_H_ang": {"Ru": 0.01}, "shortest_distance_to_its_periodic_images_ang": 7.2}, "parts_of_the_energy_eV": {"straining_the_slab": 0.01, "straining_the_adsorbate": 0.0, "joining_the_two_in_those_shapes": -0.4}, "rVV10's_term_within_the_whole_eV": -0.25, "bader_charges_e": {"net_on_the_adsorbate's_atoms": 0.0}, "dipole_of_the_free_adsorbate_debye": 1.54, "work_function_clean_and_covered_eV": [5.08, 4.76], "d_band_centre_of_the_clean_site_from_the_fermi_level_eV": {"Ru": -1.82}, "other_relaxed_structures": [{"binding": "No atom of it is within bonding distance of the surface, and it has no ordinary hydrogen bond.", "energy_from_the_same_zero_eV": -0.36}], "structure": {"about": "In Å, from the slab's nearest atom, with z along the outward normal.", "cell_ang": [[10.788, 0.0, 0.0], [-5.394, 9.343, 0.0], [0.0, 0.0, 28.0]], "adsorbate": ["C 0.07 2.46 3.05", "C 0.04 0.99 2.74", "O 1.30 0.64 2.16", "H 0.24 3.04 2.14", "H 0.88 2.69 3.75", "H -0.87 2.78 3.50", "H -0.12 0.40 3.65", "H -0.78 0.76 2.04", "H 1.30 -0.31 1.98"], "nearest_atoms_of_the_slab": ["H 0.00 0.00 0.00", "H 2.78 0.01 0.02", "H 1.40 2.41 0.02", "H -1.30 2.36 0.03", "H 0.04 4.71 0.02", "H 1.39 -2.29 0.03", "H -2.66 0.03 0.02", "Ru -1.31 0.81 -1.01", "Ru 0.04 3.15 -1.01", "Ru 1.39 0.81 -1.00", "Ru 0.04 -1.53 -1.01", "Ru 2.74 -1.52 -1.01", "H 2.74 4.70 0.03", "H -1.30 -2.30 0.03", "H 4.08 2.36 0.03"]}}, "as_the_other_functionals_relaxed_it": {"rev-vdW-DF2": {"lattice_longer_by_percent": 0.5, "distance_from_its_O_to_Ru_ang": 3.26}, "vdW-DF2": {"lattice_longer_by_percent": 3.6, "distance_from_its_O_to_Ru_ang": 3.44}}, "orbital_levels_from_the_vacuum_eV": {"about": "An empty level within 1.2 eV of the vacuum is left out.", "r²SCAN+rVV10": {"free_adsorbate": {"highest_filled": -6.51}}}, "runs_below": "They are those on the slab with its adsorbate, and any that ran out of memory. The references' had like inputs, and are left out with their warnings. The first steps were stopped after six on purpose, which the DFT code can call a failure.", "run_times": ["relaxations with a learned potential, and not DFT (89 atoms): 20 s on one shared H100.", "search for poses with the learned potential PET-MAD-S 1.6.0 and D3 (89 atoms): 687 s on 16 vCPUs (Intel Xeon).", "r²SCAN+rVV10 first steps from several poses in the DFT code, 3 runs (89 atoms): 547 to 1,467 s each on 8 vCPUs (AMD EPYC).", "r²SCAN+rVV10 relaxation, 3 runs (89 atoms): 91 to 520 s each on 8 vCPUs (AMD EPYC).", "r²SCAN+rVV10 single point, 4 runs (89 atoms): 295 to 650 s each on 8 vCPUs (AMD EPYC).", "rev-vdW-DF2 relaxation (89 atoms): 355 s on 8 vCPUs (AMD EPYC).", "rev-vdW-DF2 single point (89 atoms): 150 s on 8 vCPUs (AMD EPYC).", "vdW-DF2 relaxation (89 atoms): 369 s on 8 vCPUs (AMD EPYC).", "vdW-DF2 single point (89 atoms): 120 s on 8 vCPUs (AMD EPYC)."]}